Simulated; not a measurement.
{"formula": "TlLaP2Se6", "space_group": "P2_1/c", "property": "Bader charges", "method": {"name": "r²SCAN+rVV10, with Bader's analysis of the density", "program": "our DFT code", "known_error": "In our tests on over 100 crystals, our DFT code's and VASP's mean charges of an element differed by 0.01 e in the median, and by about 0.3 e at most, in perchlorates, where our DFT code's match a calculation with all the electrons."}, "notes": ["Sites are numbered by element in the order of the structure's list, and are given only where an element's atoms differ by 0.05 e or more.", "A Bader charge is not an oxidation state: in a salt it's usually smaller, and in an alloy it also counts how the atoms share the space.", "Our own script averages the atoms' charges, and gives any maximum of the density on a bond between two like atoms of a non-metal or metalloid to those atoms.", "The values leave out spin–orbit coupling.", "The remaining notes are on the crystal's structure and ground state.", "The gap in r²SCAN+rVV10 is typically 20 to 30% too narrow, by our tests."], "caution": "The crystal's structure or ground state is in some doubt; see the notes after the results.", "values": {"mean_charges_e": {"Tl": 0.61, "La": 1.87, "P": 0.41, "Se": -0.55}, "charges_of_unlike_sites_e": {"Se1": -0.5, "Se2": -0.52, "Se3": -0.55, "Se4": -0.58, "Se5": -0.57, "Se6": -0.6}, "mean_basin_volumes_Å3": {"Tl": 30.3, "La": 22.0, "P": 14.6, "Se": 31.1}}, "structure": {"cell": {"a": 12.327, "b": 7.774, "c": 11.921, "beta": 110.02}, "sites": [["Tl", "4e", 0.1302, 0.0924, 0.3759], ["La", "4e", 0.3479, 0.6042, 0.5944], ["P", "4e", 0.2047, 0.6177, 0.265], ["P", "4e", 0.3198, 0.0988, 0.7526], ["Se", "4e", 0.1037, 0.5181, 0.3673], ["Se", "4e", 0.1219, 0.7091, 0.082], ["Se", "4e", 0.2064, 0.2101, 0.1372], ["Se", "4e", 0.3271, 0.6863, 0.8638], ["Se", "4e", 0.4071, 0.1945, 0.935], ["Se", "4e", 0.4452, 0.5219, 0.1816]], "relaxed_in": "r²SCAN+rVV10", "starting_structure": "a calculated one from the Materials Project"}, "ground_state": {"method": "r²SCAN+rVV10", "program": "our DFT code", "energy_above_hull_meV_per_atom": 0, "magnetic_order": "none"}, "notes_on_the_results": {"notes": ["The remaining notes are on the crystal's structure and ground state.", "Learned potentials relaxed some other structures of this formula and put them higher, and DFT didn't calculate them, so one may still be lower."]}, "run_times": {"this_property": ["Our DFT code, r²SCAN+rVV10 single point with Bader charges (40 atoms, 36 k-points): 79 s on 16 vCPUs (Intel Xeon)."]}}